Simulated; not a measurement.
{"formula": "Ag3BiTe3", "space_group": "R-3", "property": "infrared spectrum", "method": {"name": "r²SCAN+rVV10, from the harmonic vibrations at Γ and the Born charges, with the response to a field in r²SCAN", "program": "dft", "known_error": "In our tests of r²SCAN on 200 measured infrared and Raman lines of 41 crystals, half of the frequencies were within 1.6% and nine in ten within 7%, soft ones worst, but no intensity was compared with a measurement."}, "notes": ["By symmetry, the optical modes are 7Ag + 7Eg, seen in Raman spectra alone; and 6Au + 6Eu, seen in infrared spectra alone.", "Only a few kinds of bond are examined in naming a mode's motion, so it may also stretch others.", "The lines are at their harmonic, transverse frequencies. Stability away from Γ wasn't calculated. Intensities are areas, averaged over directions and for a mole of the formula as it's written. A relative one has the largest as 100, and is null where symmetry forbids the line. Brackets give the direction of the field that is absorbed. Only the main shares of the kinetic energy are given.", "The remaining notes are on the crystal's structure and ground state.", "The ground state's two gaps alone don't show whether spin–orbit coupling has inverted the bands.", "r²SCAN+rVV10 puts Cu's and Ag's filled d levels too high, so such a compound's gap is typically 0.6 to 1.1 eV too narrow, and can close.", "With spin–orbit coupling a gap in r²SCAN+rVV10 is usually too narrow, unless the bands are inverted, so it needn't be nearer the real one than the gap without."], "caution": "Some of these results are doubtful; see the notes after them.", "values": {"infrared_active_lines": 12, "strongest_line_cm-1": 87, "its_intensity_km_per_mol": 643, "total_intensity_km_per_mol": 1963, "highest_polar_longitudinal_frequency_cm-1": 140, "lines": [{"frequency_cm-1": 31, "symmetry": "Ag", "relative_intensity": null, "raman_active": true, "kinetic_energy": "Ag 45%, Bi 41%"}, {"frequency_cm-1": 32, "symmetry": "Eg", "relative_intensity": null, "raman_active": true, "kinetic_energy": "Ag 56%, Te 34%"}, {"frequency_cm-1": 39, "symmetry": "Au (∥ c)", "relative_intensity": 0, "raman_active": false, "kinetic_energy": "Ag 84%"}, {"frequency_cm-1": 40, "symmetry": "Eu (⊥ c)", "relative_intensity": 86, "raman_active": false, "kinetic_energy": "Ag 69%, Te 27%"}, {"frequency_cm-1": 42, "symmetry": "Eg", "relative_intensity": null, "raman_active": true, "kinetic_energy": "Ag 62%, Te 25%"}, {"frequency_cm-1": 44, "symmetry": "Ag", "relative_intensity": null, "raman_active": true, "kinetic_energy": "Ag 50%, Bi 34%, Te 16%"}, {"frequency_cm-1": 56, "symmetry": "Au (∥ c)", "relative_intensity": 0, "raman_active": false, "kinetic_energy": "Te 49%, Ag 36%"}, {"frequency_cm-1": 58, "symmetry": "Eu (⊥ c)", "relative_intensity": 26, "raman_active": false, "kinetic_energy": "Bi 47%, Ag 34%, Te 18%"}, {"frequency_cm-1": 60, "symmetry": "Ag", "relative_intensity": null, "raman_active": true, "kinetic_energy": "Ag 63%, Te 23%"}, {"frequency_cm-1": 65, "symmetry": "Eg", "relative_intensity": null, "raman_active": true, "kinetic_energy": "Ag 44%, Bi 29%, Te 27%"}, {"frequency_cm-1": 74, "symmetry": "Eu (⊥ c)", "relative_intensity": 18, "raman_active": false, "kinetic_energy": "Ag 57%, Te 35%"}, {"frequency_cm-1": 76, "symmetry": "Eg", "relative_intensity": null, "raman_active": true, "kinetic_energy": "Ag 54%, Bi 28%, Te 18%"}, {"frequency_cm-1": 87, "symmetry": "Eu (⊥ c)", "relative_intensity": 100, "raman_active": false, "kinetic_energy": "Ag 45%, Te 39%, Bi 16%"}, {"frequency_cm-1": 90, "symmetry": "Ag", "relative_intensity": null, "raman_active": true, "kinetic_energy": "Ag 57%, Te 35%"}, {"frequency_cm-1": 90, "symmetry": "Au (∥ c)", "relative_intensity": 0, "raman_active": false, "kinetic_energy": "Ag 74%, Bi 25%"}, {"frequency_cm-1": 106, "symmetry": "Ag", "relative_intensity": null, "raman_active": true, "kinetic_energy": "Te 62%, Ag 34%", "motion": "stretches Ag–Te"}, {"frequency_cm-1": 107, "symmetry": "Au (∥ c)", "relative_intensity": 50, "raman_active": false, "kinetic_energy": "Te 69%, Bi 25%"}, {"frequency_cm-1": 112, "symmetry": "Eg", "relative_intensity": null, "raman_active": true, "kinetic_energy": "Te 75%, Ag 23%", "motion": "stretches Ag–Te"}, {"frequency_cm-1": 114, "symmetry": "Ag", "relative_intensity": null, "raman_active": true, "kinetic_energy": "Te 65%, Ag 34%", "motion": "stretches Ag–Te"}, {"frequency_cm-1": 114, "symmetry": "Au (∥ c)", "relative_intensity": 20, "raman_active": false, "kinetic_energy": "Te 84%", "motion": "stretches Ag–Te"}, {"frequency_cm-1": 116, "symmetry": "Eu (⊥ c)", "relative_intensity": 3, "raman_active": false, "kinetic_energy": "Te 86%"}, {"frequency_cm-1": 121, "symmetry": "Eg", "relative_intensity": null, "raman_active": true, "kinetic_energy": "Te 80%"}, {"frequency_cm-1": 136, "symmetry": "Au (∥ c)", "relative_intensity": 2, "raman_active": false, "kinetic_energy": "Ag 55%, Te 41%", "motion": "stretches Ag–Te"}, {"frequency_cm-1": 136, "symmetry": "Eu (⊥ c)", "relative_intensity": 0, "raman_active": false, "kinetic_energy": "Te 53%, Ag 47%", "motion": "stretches Ag–Te"}, {"frequency_cm-1": 138, "symmetry": "Ag", "relative_intensity": null, "raman_active": true, "kinetic_energy": "Te 85%, Ag 15%", "motion": "stretches Ag–Te"}, {"frequency_cm-1": 138, "symmetry": "Eg", "relative_intensity": null, "raman_active": true, "kinetic_energy": "Ag 56%, Te 41%", "motion": "stretches Ag–Te"}]}, "structure": {"cell": {"a": 7.717, "c": 22.679}, "sites": [["Ag", "18f", 0.0085, 0.3693, 0.3658], ["Bi", "6c", 0, 0, 0.1681], ["Te", "18f", 0.0005, 0.685, 0.4256]], "relaxed_in": "r²SCAN+rVV10", "starting_structure": "a calculated one from the Alexandria database"}, "ground_state": {"method": "r²SCAN+rVV10", "program": "dft", "energy_above_hull_meV_per_atom": 35, "magnetic_order": "none"}, "notes_on_the_results": {"notes": ["The second strongest line, at 40 cm⁻¹, is 86% as strong as the strongest, so a small error could make them change places.", "The Born charges, as means over directions and each element's atoms, are 1.59 for Ag, 6.56 for Bi and −3.77 for Te. A line's dipole needn't follow from the mean Born charges, since their principal values run from 1.01 to 2.07 for Ag, from 4.57 to 7.55 for Bi and from −5.02 to −1.84 for Te.", "Spin–orbit coupling may invert the bands, and these values, which leave it out, could then be far off."]}, "run_times": {"this_property": ["r²SCAN+rVV10 finite-difference Γ-point phonons with their ground state, 2 runs (14 atoms): 3.4 min (4×4×4 k-mesh) and 14 min (245 k-points) on 16 vCPUs (Intel Xeon).", "r²SCAN DFPT permittivity and Born charges with their ground state (14 atoms, 4×4×4 k-mesh, 7×7×7 k-mesh for the density and further k-points of its own for the field's response): 4.1 min on 16 vCPUs (AMD EPYC).", "Together these used 5.7 vCPU-hours."]}}